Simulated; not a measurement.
{"formula": "AuTeO4", "space_group": "C2/m", "property": "Mössbauer parameters", "of": {"nucleus": "197Au"}, "method": {"name": "r²SCAN", "program": "dft", "known_error": "Those of linear gold(I) were 11 to 38% too small, and those of square-planar gold(III) up to 1.9 mm/s off, most of all where the measured one is near zero."}, "notes": ["Spin–orbit coupling is left out, which can move the gradients at and beside Au and Te. In our tests it moved some heavy elements' by next to nothing, and Bi's in Bi₂Se₃ by over half.", "Where the asymmetry is near 1, the signs and Vzz's axis say little.", "The line was fitted to shifts from −1.47 to +2.45 mm/s, so one outside that range may be further off."], "caution": "The crystal's structure or ground state is in some doubt; see the notes after the results.", "structure": {"cell": {"a": 7.222, "b": 11.765, "c": 4.743, "beta": 130.03}, "sites": [["Au", "2a", 0, 0, 0], ["Au", "2b", 0, 0.5, 0], ["Te", "4f", 0.25, 0.25, 0.5], ["O", "4g", 0, 0.1772, 0], ["O", "4h", 0, 0.3129, 0.5], ["O", "8j", 0.2467, 0.1169, 0.7145]], "relaxed_in": "r²SCAN", "starting_structure": "a guess, made by putting other elements into another crystal's structure, and relaxing or resizing it with learned potentials"}, "values": {"sites": {"Au1": {"isomer_shift_mm_per_s": null, "quadrupole_splitting_mm_per_s": -3.08, "Vzz_1e21_V_per_m2": -25.5, "asymmetry": 0.95, "Vzz_axis": "along b (towards a neighbouring O)"}, "Au2": {"isomer_shift_mm_per_s": null, "quadrupole_splitting_mm_per_s": 0.49, "Vzz_1e21_V_per_m2": 4.16, "asymmetry": 0.8, "Vzz_axis": "at 72° to its shortest bond (to O)"}}}, "ground_state": {"method": "r²SCAN", "program": "dft", "energy_above_hull_meV_per_atom": 61, "magnetic_order": "none"}, "notes_on_the_results": {"notes": ["The parameters are for atoms at rest. Velocities are for the γ ray of 77.3 keV. The splitting has the sign of eQVzz, for the ground level's tabulated quadrupole moment Q of +547 mb (Stone, IAEA, INDC(NDS)-0833, 2021). A site's number counts its element's sites in the structure's order.", "At Au1 the isomer shift comes out as −2.14 mm/s.", "At Au2 the isomer shift comes out as +0.57 mm/s.", "By Löwdin's projections in the DFT code, Au1's d orbitals hold 9.65 electrons, and dxy + dx²−y² − (dxz + dyz)/2 − dz² is +0.30, with z along the axis of Vzz; Au2's d orbitals hold 8.93 electrons, and dxy + dx²−y² − (dxz + dyz)/2 − dz² is −0.60, with z along the axis of Vzz. These counts move charge from anions to cations, so they compare only between sites with like neighbours, and to about 0.03 electron. A positive imbalance makes Vzz more positive, but uneven p orbitals, which aren't counted, often outweigh it.", "The isomer shift is against a source in Pt, from the density at the nucleus by a straight line that is fitted to the measured shifts of 12 sites. It misses those by nearly a fifth of their range, so the shift isn't given as a value.", "The remaining notes are on the crystal's structure and ground state.", "The crystal's relaxation began in space group P2_1/c with 24 atoms in the primitive cell, and ended within 0.03 Å of the higher symmetry of space group C2/m.", "In our tests on compounds of Rh, Ir, Pd, Pt or Au with oxygen or a halogen, so narrow a gap in r²SCAN was typically 45 to 65% narrower than HSE06's, which may itself be too wide."]}, "run_times": {"this_property": ["r²SCAN single point with electric field gradients (12 atoms, 240 k-points): 35 s on 4 vCPUs (Intel Xeon).", "r²SCAN single point (12 atoms, 240 k-points): 28 s on 4 vCPUs (Intel Xeon).", "Together these used 4.2 vCPU-minutes."]}}